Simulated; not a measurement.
{"formula": "Ac3NCl6", "space_group": "P-1", "property": "relaxed structure and formation energy", "method": {"name": "r²SCAN+rVV10", "program": "dft", "known_error": "On compounds with a large volume per atom in our tests, it missed measured formation enthalpies by 0.06 eV per atom and volumes by 1.7% on average."}, "notes": ["A learned potential took the relaxation's first steps, and DFT finished it. No distortion of lower symmetry was looked for, except any that an order of spins or orbitals brings, so the crystal may be unstable against one.", "The values with spin–orbit coupling rest on a further run, with no atom moved. All the others leave it out.", "The hull is built from a list of measured and predicted phases of these elements, in the same method. Most of those were relaxed by a learned potential and then loosely by DFT, which in a few left the potential's cell as it was.", "A label such as Ac1 counts that element's sites, in the structure's order.", "The formation energy is relative to fcc Ac, N₂ molecules and Cl₂ molecules.", "Our list of phases has no other structure of this formula, so none was compared.", "Actinium has no stable isotope, so this crystal is radioactive.", "The gap of a halide in r²SCAN+rVV10 is typically 25 to 35% too narrow, by our tests."], "structure": {"cell": {"a": 7.738, "b": 8.646, "c": 10.212, "alpha": 72.12, "beta": 69.72, "gamma": 65.13}, "sites": [["Ac", "2i", 0.2532, 0.0918, 0.125], ["Ac", "2i", 0.2829, 0.0729, 0.7157], ["Ac", "2i", 0.4343, 0.4308, 0.7851], ["N", "2i", 0.4159, 0.1423, 0.866], ["Cl", "1a", 0, 0, 0], ["Cl", "1c", 0, 0.5, 0], ["Cl", "2i", 0.1472, 0.7647, 0.2967], ["Cl", "2i", 0.1687, 0.7884, 0.6908], ["Cl", "2i", 0.2985, 0.0958, 0.4077], ["Cl", "2i", 0.3243, 0.4033, 0.5472], ["Cl", "2i", 0.4915, 0.6981, 0.9093]], "relaxed_in": "r²SCAN+rVV10", "before_relaxation": {"source": "a guess, made by putting other elements into another crystal's structure, and relaxing or resizing it with learned potentials", "space_group": "P-1", "cell": {"a": 7.769, "b": 8.615, "c": 10.254, "alpha": 73.62, "beta": 70.45, "gamma": 64.63}, "sites": [["Ac", "2i", 0.2533, 0.0918, 0.1219], ["Ac", "2i", 0.2809, 0.0756, 0.7153], ["Ac", "2i", 0.4273, 0.432, 0.7923], ["N", "2i", 0.414, 0.1425, 0.8687], ["Cl", "1a", 0, 0, 0], ["Cl", "1c", 0, 0.5, 0], ["Cl", "2i", 0.1525, 0.7636, 0.2916], ["Cl", "2i", 0.1669, 0.7899, 0.6932], ["Cl", "2i", 0.2957, 0.0992, 0.4053], ["Cl", "2i", 0.3193, 0.4044, 0.5562], ["Cl", "2i", 0.4925, 0.6984, 0.9108]]}}, "values": {"formation_energy_eV_per_atom": -2.709, "energy_above_hull_meV_per_atom": 33, "cohesive_energy_eV_per_atom": 5.13, "band_gap_eV": 4.02, "gap_is_direct": false, "least_direct_gap_eV": 4.09, "density_g_per_cm3": 5.28, "volume_Å3_per_atom": 28.55, "magnetic_order": "none", "formation_energy_with_spin_orbit_eV_per_atom": -2.702, "band_gap_with_spin_orbit_eV": 3.96, "least_direct_gap_with_spin_orbit_eV": 4.02, "dimensions_of_bonding": 3, "is_polar": false, "nearest_neighbours_Å": {"Ac–N": 2.42, "Ac–Cl": 2.9}, "neighbours": {"Ac1": "2 N at 2.49 and 2.52 Å (82° apart) and 6 Cl at 3.04 to 3.33 Å [AcN₂Cl₆ square antiprism; 1 more Cl at 4.04 Å]", "Ac2 and Ac3": "1 N at 2.42 to 2.44 Å and 7 Cl at 2.90 to 3.45 Å", "N": "4 Ac at 2.42 to 2.52 Å", "Cl1": "4 Ac (2 at 3.04 and 2 at 3.12 Å)", "Cl2": "4 Ac (2 at 3.24 and 2 at 3.33 Å)", "Cl3 and Cl4": "3 Ac at 2.90 to 3.11 Å", "Cl5": "3 Ac (1 at 2.92, 1 at 3.04 and 1 at 3.05 Å)", "Cl6": "3 Ac (1 at 2.93, 1 at 2.94 and 1 at 3.45 Å, the nearest two 87° apart)", "Cl7": "4 Ac at 3.08 to 3.30 Å"}, "shortest_distances_of_other_pairs_Å": {"Ac–Ac": 3.78}, "lowest_mixture_of_other_formulas": [{"formula": "Ac2NCl3", "space_group": "Ibam", "share_of_atoms": 0.6, "formation_energy_eV_per_atom": -2.595, "structure_is_by_analogy": true}, {"formula": "AcCl3", "space_group": "P6_3/m", "share_of_atoms": 0.4, "formation_energy_eV_per_atom": -2.962, "structure_is_from": "the Materials Project"}], "energy_above_that_mixture_meV_per_atom": 33}, "notes_on_the_results": {"notes": ["Through its 2 N and 6 Cl, Ac1 shares faces with 3 Ac, edges with 4 Ac, and corners with 4 Ac. Through its 1 N and 7 Cl, Ac2 shares faces with 2 Ac, edges with 4 Ac, and corners with 5 Ac. Through its 1 N and 7 Cl, Ac3 shares a face with 1 Ac, edges with 6 Ac, and corners with 5 Ac.", "The relaxed crystal is itself among the listed phases, one built by analogy with a form of Gd₃NCl₆.", "No moments survive from a start with parallel spins.", "The band gap is indirect, from the zone-boundary point k = (0, 0, 0.5) to Γ. The least direct gap lies at Γ. Here k is in the reciprocal axes of the conventional cell."]}, "run_times": {"relaxation_and_ground_state": ["The learned potential PET-MAD, first guess at the structure, which DFT may not use (20 atoms): 12 s on 4 vCPUs (AMD EPYC).", "r²SCAN+rVV10 single point, 2 runs (20 atoms): 49 s (18 k-points, spin-polarised) and 54 s (80 k-points) on 16 vCPUs (Intel Xeon).", "r²SCAN+rVV10 single point (20 atoms, 12 k-points): 79 s on 4 vCPUs (Intel Xeon).", "r²SCAN+rVV10 relaxation (20 atoms, 18 k-points, 7 steps): 3.1 min on 16 vCPUs (Intel Xeon).", "r²SCAN+rVV10 single point with band energies, 2 runs (20 atoms, 18 k-points): 28 s (bands at 15 k-points) and 50 s (bands at 52 k-points) on 16 vCPUs (Intel Xeon).", "r²SCAN+rVV10+SOC single point with band energies (20 atoms, 12 k-points, bands at 13 k-points): 5.6 min on 16 vCPUs (Intel Xeon).", "Together these used 3.2 vCPU-hours."]}}